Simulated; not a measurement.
{"formula": "Pd5Ag2Bi2", "space_group": "C2/m", "property": "plasma frequency and Fermi velocity", "method": {"name": "r²SCAN", "program": "The DFT code and BoltzTraP2 26.3.1", "known_error": "In our tests on 28 metals, its plasma frequencies missed the measured ones by 13% in the median and were mostly too high, most of all in the magnets Fe and FeSn, at 1.7 and 2.6 times the measured."}, "notes": ["BoltzTraP2 interpolated the bands from 2527 irreducible k-points. The sums over the Fermi surface are at 300 K, without spin–orbit coupling. The plasma frequency is Drude's, unscreened. All electrons are taken to have one mean free path λ, which isn't calculated. Correlations that make electrons heavier are left out."], "structure": {"cell": {"a": 13.033, "b": 4.272, "c": 6.213, "beta": 108.55}, "sites": [["Pd", "2a", 0, 0, 0], ["Pd", "4i", 0.1035, 0, 0.659], ["Pd", "4i", 0.4334, 0, 0.6444], ["Ag", "4i", 0.2152, 0, 0.3477], ["Bi", "4i", 0.3625, 0, 0.0394]], "relaxed_in": "r²SCAN", "starting_structure": "a calculated one from the Alexandria database"}, "values": {"plasma_frequency_eV": 4.47, "rms_fermi_velocity_1e5_m_per_s": 4.96, "resistivity_times_mean_free_path_1e-16_ohm_m2": 13.2, "lowest_plasma_frequency_eV": 4.29, "highest_plasma_frequency_eV": 4.72, "resistivity_times_mean_free_path_along_best_axis_1e-16_ohm_m2": 12.3, "resistivity_times_mean_free_path_along_worst_axis_1e-16_ohm_m2": 13.9}, "ground_state": {"method": "r²SCAN", "program": "dft", "energy_above_hull_meV_per_atom": 92, "magnetic_order": "none"}, "notes_on_the_results": {"notes": ["The plasma frequency is 4.72 eV at 3° from c, 4.40 along b and 4.29 at 3° from the normal to the bc plane, with a root mean square of 4.47. On their own k-mesh, these sums have 0.57 states per eV and atom at the Fermi level.", "The resistivity times λ is 12.3 × 10⁻¹⁶ Ω m² at 7° from c, 13.5 along b and 13.9 at 7° from the normal to the bc plane, with a harmonic mean of 13.2."]}, "run_times": {"this_property": ["r²SCAN single point with band energies, 9 runs (9 atoms, 315 k-points): from 15 s (bands at 348 k-points) to 37 s (bands at 320 k-points) on 16 vCPUs, summing to 3.8 min.", "BoltzTraP2, band interpolation and Boltzmann transport, 4 runs (9 atoms, 4 bands): from 5 s (121 irreducible k-points) to 35 s (2,527 irreducible k-points) on 4 vCPUs (AMD EPYC), summing to 53 s.", "Together these used 64 vCPU-minutes."]}}